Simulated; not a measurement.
{"formula": "BaTe", "space_group": "Fm-3m", "property": "point defect", "of": {"defect": "Sb on Te's site"}, "method": {"name": "HSE06 supercell at one k-point, with the atoms held where r²SCAN+rVV10 left them after a search in PBEsol, and corrected for its size", "program": "VASP 6.6.1, with our DFT code for the band gap and the permittivities, and pydefect 0.10.1 for the correction", "known_error": "Only two deep acceptors' levels were checked, which were 0.06 and 0.13 eV deeper than measured."}, "notes": ["Charges from +3 to −1 were calculated, in a supercell of 54 atoms whose images lie 14.9 Å apart. There, at one mean-value k-point, away from Γ, VASP relaxed 22 defect structures with PBEsol, and then, with r²SCAN+rVV10, the best at each charge that the defect held. A relaxation stops, often at its first step in the second functional, once it is predicted to gain under 4 meV more in the first or 8 meV in the second, and that gain is counted. One that runs out of steps may have up to 50 meV left. The size correction (after Kumagai and Oba) uses a static permittivity of 11.1.", "The remaining notes are on the crystal's structure and ground state.", "The gap in r²SCAN+rVV10 is typically 20 to 30% too narrow, by our tests.", "With spin–orbit coupling a gap in r²SCAN+rVV10 is usually too narrow, so it needn't be nearer the real one than the gap without."], "caution": "Some of these results are doubtful; see the notes after them.", "values": {"host_band_gap_eV": 2.3, "stable_charges": [3, 1, 0, -1], "transition_levels": [{"charges": "+3/+1", "above_valence_band_eV": 0.13, "below_conduction_band_eV": 2.17}, {"charges": "+1/0", "above_valence_band_eV": 0.32, "below_conduction_band_eV": 1.98}, {"charges": "0/-1", "above_valence_band_eV": 1.0, "below_conduction_band_eV": 1.3}]}, "structure": {"cell": {"a": 7.016}, "sites": [["Ba", "4a", 0, 0, 0], ["Te", "4b", 0.5, 0.5, 0.5]], "relaxed_in": "r²SCAN+rVV10", "starting_structure": "a measured one from the Crystallography Open Database"}, "ground_state": {"method": "r²SCAN+rVV10", "program": "our DFT code", "energy_above_hull_meV_per_atom": 0, "magnetic_order": "none"}, "notes_on_the_results": {"notes": ["VASP then ran HSE06 on five of the defect's structures and on the perfect cell, with the atoms held. Those are the states that were stable in r²SCAN or might become so, and the hybrid hasn't tested any other charge. The valence-band top is the perfect cell's highest level, moved by r²SCAN's step from its k-point to the true top, and the gap of 2.3 eV is HSE06's by our DFT code. These values leave out spin–orbit coupling, which narrows the ground state's gap by 0.26 eV.", "As the Fermi level rises through the gap, the defect's charge goes from +3 to +1, then 0, then −1. (+3/+1) lies 0.13 eV above the valence-band top and 2.17 eV below the conduction-band bottom. It takes more than one electron at once (negative U), and there the charge +2 lies 0.15 eV higher. (+1/0) lies 0.32 eV above the valence-band top and 1.98 eV below the conduction-band bottom. (0/−1) lies 1.00 eV above the valence-band top and 1.30 eV below the conduction-band bottom.", "Counting from the valence-band top, the study from r²SCAN+rVV10's energies, in the same gap, has (+1/0) at 0.37 eV; (0/−1) at 1.02 eV.", "At a charge of −1, it has 6 Ba at 3.43 Å, where Te had 6 Ba at 3.51 Å. At a charge of 0, with one unpaired electron and 72% of the atoms' spin on one Sb, it has 6 Ba at 3.52 Å, where Te had 6 Ba at 3.51 Å. At a charge of +1, with two unpaired electrons and 72% of the atoms' spin on one Sb, it has 6 Ba at 3.64 Å, where Te had 6 Ba at 3.51 Å. At a charge of +3, it has 2 Te at 2.84 Å and 3 Ba at 3.23 to 3.49 Å, where Te had 6 Ba at 3.51 Å (of which 3 Ba are now 5.06 to 5.57 Å away), and lies 2.3 Å off the site, and one Ba atom has moved 1.0 Å away from the defect's site.", "That near the valence-band top, and at so high a charge, (+3/+1) may not lie in the gap at all, given the error of the correction for the cell's size.", "Each charge's spin was chosen at a k-point that splits degenerate levels, and in PBEsol unless another came close there, so a higher one may be the true one. At a charge of +3 it has moved so far that it is really an interstitial beside a vacancy. Only the nearest neighbours are listed, so longer bonds may be left out."]}, "run_times": {"this_property": ["Our DFT code, r²SCAN single point, 2 runs (2 atoms): 5 s (5×5×5 k-mesh) and 5 s (432 k-points) on 4 vCPUs (AMD EPYC).", "Our DFT code, r²SCAN single point with band energies, 4 runs (2 atoms): from 3 s (5×5×5 k-mesh, bands at 12 k-points) to 5 s (6×6×6 k-mesh, bands at 4 k-points) on 4 vCPUs, summing to 16 s.", "Our DFT code, HSE06 single point with band energies (2 atoms, 5×5×5 k-mesh, bands at 1 k-point): 9 s on 16 vCPUs (AMD EPYC).", "Our DFT code, r²SCAN DFPT Γ-point phonons, permittivity and Born charges with their ground state (2 atoms, 6×6×6 k-mesh, further k-points of its own for the field's response): 11 s on 4 vCPUs (Intel Xeon 6975P-C).", "pydefect, finite-size charge corrections, 28 runs: 2 to 6 s each on 4 vCPUs, summing to 78 s.", "Its runs, timed or not, include those on the perfect crystal, and the semilocal search for the defect's structures."]}}